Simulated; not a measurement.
{"formula": "MgWO4", "space_group": "P2/c", "property": "point defect", "of": {"defect": "W vacancy"}, "method": {"name": "HSE06 supercell at one k-point, with the atoms held where r²SCAN left them after a search in PBEsol, and corrected for its size", "program": "VASP 6.6.1, with our DFT code for the band gap and the permittivities, and pydefect 0.10.1 for the correction", "known_error": "This sort of defect wasn't checked systematically, but donors' levels deeper than 0.1 eV were 0.3 eV from measured ones on average, and anion vacancies' 0.5 eV."}, "notes": ["Charges from +4 to −6 were calculated, in a supercell of 96 atoms whose images lie 11.0 Å apart. There, at one mean-value k-point, away from Γ, VASP relaxed 101 defect structures with PBEsol, and then, with r²SCAN, the best at each charge that the defect held. A relaxation stops, often at its first step in the second functional, once it is predicted to gain under 4 meV more in the first or 8 meV in the second, and that gain is counted. One that runs out of steps may have up to 50 meV left. The size correction (after Kumagai and Oba) uses a static permittivity of 10.9 to 18.2 by axis.", "Each charge's spin was chosen at a k-point that splits degenerate levels, and in PBEsol unless another came close there, so a higher one may be the true one. Only the nearest neighbours are listed, so longer bonds may be left out.", "In such a compound of W, HSE06's gap may be too wide as well as too narrow, and the levels' depths err with it.", "The remaining notes are on the crystal's structure and ground state.", "In a wide-gap oxide of Ti, V, Nb, Ta, Mo or W, the gap in r²SCAN is typically 0 to 15% below the measured edge of absorption, by our tests."], "caution": "Some of these results are doubtful; see the notes after them.", "structure": {"cell": {"a": 4.685, "b": 5.687, "c": 4.923, "beta": 90.5}, "sites": [["Mg", "2e", 0, 0.1713, 0.25], ["W", "2f", 0.5, 0.6827, 0.25], ["O", "4g", 0.243, 0.1229, 0.5995], ["O", "4g", 0.284, 0.3926, 0.0633]], "relaxed_in": "r²SCAN", "starting_structure": "a measured one from the Crystallography Open Database"}, "values": {"host_band_gap_eV": 4.85, "stable_charges": null, "transition_levels": [{"charges": "+4/+3", "above_valence_band_eV": null, "below_conduction_band_eV": null}, {"charges": "+3/+1", "above_valence_band_eV": null, "below_conduction_band_eV": null}, {"charges": "+1/-1", "above_valence_band_eV": 1.88, "below_conduction_band_eV": 2.97}, {"charges": "-1/-2", "above_valence_band_eV": 2.97, "below_conduction_band_eV": 1.88}, {"charges": "-2/-3", "above_valence_band_eV": null, "below_conduction_band_eV": null}, {"charges": "-3/-6", "above_valence_band_eV": null, "below_conduction_band_eV": null}]}, "ground_state": {"method": "r²SCAN", "program": "our DFT code", "energy_above_hull_meV_per_atom": 0, "magnetic_order": "none"}, "notes_on_the_results": {"notes": ["VASP then ran HSE06 on twelve of the defect's structures and on the perfect cell, with the atoms held. Those are the states that were stable in r²SCAN or might become so, and the hybrid hasn't tested any other charge. The valence-band top is the perfect cell's highest level, moved by r²SCAN's step from its k-point to the true top, and the gap of 4.8 eV is HSE06's by our DFT code. These values leave out spin–orbit coupling, which narrows the ground state's gap by 0.02 eV.", "The study in r²SCAN has these doubts. At a charge of +3, but for the move of the valence-band top to HSE06's, holes are bound hardly more deeply than in the perfect crystal, if at all, and may lie on the host. So that charge isn't counted. With the Fermi level at the conduction-band bottom, Mg on W's site and a distant vacancy of Mg together may cost less, so there this vacancy may turn into such a pair. Whether a charge more positive than +1 is stable isn't known, since that turns on an energy that this method can't give. The hybrid ran only on its structures, so a level beside a charge of +3 isn't settled here either.", "A hybrid can put a charge's structures and spins in another order than r²SCAN does, and tends to favour bonds between anions. So any other one that r²SCAN had relaxed was to be repeated too, if by r²SCAN's differences of energy it would come within 0.2 eV of being stable in HSE06, or within 0.8 eV where it has more such bonds than r²SCAN's choice. That added four runs, at a charge of +4, 0, −2 and −4, but none of them changes the stable states.", "The level (+4/+3) isn't settled, and came out 0.09 eV above the valence-band top and 4.76 eV below the conduction-band bottom. (+3/+1) isn't settled, and came out 0.74 eV above the valence-band top and 4.10 eV below the conduction-band bottom. It takes more than one electron at once (negative U), and there the charge +2 lies 0.35 eV higher. (+1/−1) lies 1.88 eV above the valence-band top and 2.97 eV below the conduction-band bottom. It takes more than one electron at once (negative U), and there the charge 0 lies 0.23 eV higher. (−1/−2) lies 2.97 eV above the valence-band top and 1.88 eV below the conduction-band bottom.", "At a charge of −6, its 6 nearest O (at first 1.79 to 2.14 Å away) move by 0.1 to 0.6 Å outwards. At a charge of −3, with one unpaired electron and 69% of the atoms' spin on one O, one O atom nearby moves 1.6 Å, into the empty site, and then has 1 O at 1.37 Å. At a charge of −2, with two unpaired electrons and 84% of the atoms' spin on two O, one O atom nearby moves 1.7 Å, into the empty site, and then has 1 O at 1.25 Å. At a charge of −1, with one unpaired electron and 89% of the atoms' spin on two O, one O atom nearby moves 1.8 Å, into the empty site, and then has 2 O at 1.31 to 1.42 Å. At a charge of +1, with one unpaired electron and 96% of the atoms' spin on three O, one O atom nearby moves 2.2 Å, into the empty site, and then has 2 O at 1.36 Å, while one other O atom moves 1.2 Å away from the site, and 5 atoms have between them formed 3 O–O bonds of 1.36 to 1.49 Å.", "At a charge of +2, HSE06 leaves a force of 2.1 eV/Å, net of any in the perfect cell, on an atom of a localised state that misses being stable by 0.35 eV, so that state might gain up to some tenths of an eV by relaxing.", "At a charge of −4 or above, the vacancy's holes can bond the anions around it in many ways. So further starting structures brought those anions together, or moved one towards the empty site. The most promising new structures, if any, were also relaxed in r²SCAN, and count where it finds them clearly lower. A still lower one isn't ruled out. That near the valence-band top, and at so high a charge, (+4/+3) may not lie in the gap at all, given the error of the correction for the cell's size. At a charge of −6 the correction for the cell's size is 6.0 eV. It takes the charge as a point, and hasn't been tested here at so high a charge, so what rests on that state is less sure than usual.", "Separate calculations, on this crystal or similar ones, suggest that, at a charge of −4, −5 or −6, the vacancy may have a lower structure than this search found, in which an atom of another element has left its own site for the empty one. So the values that this is estimated to change most aren't given, and others may be off by some tenths of an eV. The other values and notes are for the structures that were found, which may persist behind a barrier that wasn't calculated.", "At one or more charges, the potentials at the distant atoms, on which the correction for the supercell's size is aligned, disagree among themselves. So that correction is unusually uncertain there, and the values that it's likeliest to spoil aren't given.", "The remaining notes are on the crystal's structure and ground state.", "Only estimates put some other structures of this formula higher, so one may still be lower. They rest partly on a stored DFT result in our DFT code's r²SCAN, and partly on a structure that a learned potential relaxed, and DFT didn't."]}, "run_times": {"this_property": ["Our DFT code, r²SCAN single point (12 atoms, 72 k-points): 5 s on 4 vCPUs (AMD EPYC).", "Our DFT code, HSE06 single point with band energies (12 atoms, 48 k-points, bands at 4 k-points): 36 s on 16 vCPUs (AMD EPYC).", "Our DFT code, r²SCAN single point with band energies (12 atoms, 160 k-points, bands at 4 k-points): 8 s on 4 vCPUs (AMD EPYC).", "Our DFT code, r²SCAN DFPT Γ-point phonons, permittivity and Born charges with their ground state (12 atoms, 72 k-points, further k-points of its own for the field's response): 18 s on 16 vCPUs (AMD EPYC).", "pydefect, finite-size charge corrections, 128 runs: 2 to 5 s each on 4 vCPUs, summing to 5.5 min.", "Its runs, timed or not, include those on the perfect crystal, and the semilocal search for the defect's structures."]}}